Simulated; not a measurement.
{"formula": "ZnS", "space_group": "R3m", "property": "lattice thermal conductivity", "of": {"temperature_K": 300}, "method": {"name": "the phonons' Boltzmann equation with three-phonon, four-phonon and isotope scattering, and wave-like tunnelling between branches, on forces from r²SCAN", "program": "The DFT code, phono3py 4.13 and FourPhonon 1.3, with our own scripts for the force constants", "known_error": "In our test of r²SCAN near 300 K on 44 crystals that are bonded in three dimensions, it lay typically 13% above single crystals' measured values and 50% above polycrystals', and one in ten was off by a factor of 2."}, "notes": ["The conductivity is a mean over directions, for the perfect lattice as it is at 0 K, whether or not that survives to this temperature.", "The force constants were fitted to the forces in 142 randomly displaced supercells, with Born charges found by perturbation theory with r²SCAN.", "The strongest bonds set the cubic forces' share, which says little of a loosely held atom.", "The carriers' medians are weighted by the heat that each mode carries, and that of the free path needn't be the product of the other two. These medians follow whichever modes still carry the heat, so more scattering can raise them.", "Branches are counted from the lowest at each wavevector.", "The phonons' mesh has 867 wavevectors, and a listed mode's share of the heat is that of all its equivalent wavevectors together. The modes nearest Γ also stand for the longer waves that the mesh misses, so their shares, and those of the lowest frequencies, depend on the mesh. The four-phonon rates are sampled at random, so the lifetime and share of a mode that is scattered mostly that way can be far off.", "Tunnelling between branches is in the conductivity, and is left out of the shares of the heat and of the medians. Tunnelling isn't calculated again for any figure in grains, with one isotope or without four-phonon scattering.", "The grains' walls are taken to scatter every phonon.", "Wavevectors q are in the reciprocal axes of the conventional cell.", "The remaining notes are on the crystal's structure and ground state.", "The gap in r²SCAN is typically 20 to 30% too narrow, by our tests."], "values": {"conductivity_W_per_m_K": 33, "conductivity_by_axis_W_per_m_K": {"a": 33, "b": 33, "c": 33}, "isotopically_pure_conductivity_W_per_m_K": 36, "conductivity_in_100_nm_grains_W_per_m_K": 9.9, "lattice_thermal_diffusivity_mm2_per_s": 17, "isochoric_heat_capacity_MJ_per_m3_K": 1.91, "heat_carriers": {"median_free_path_nm": 320, "median_speed_km_per_s": 2.7, "median_lifetime_ps": 130, "percent_of_heat_capacity_that_carries_half_the_heat": 0.96}, "frequency_below_which_heat_is_carried_cm-1": {"50%": 50, "90%": 96}, "percent_of_heat_by_frequency_cm-1": {"0 to 20": 8, "20 to 40": 23, "40 to 60": 30, "60 to 80": 21, "80 to 100": 8, "100 to 120": 2, "120 to 140": 3, "over 140": 4}, "percent_of_heat_by_branch": {"1": 21, "2": 20, "3": 17, "4": 8, "5": 14, "6": 3, "7 to 30": 17}, "modes_that_carry_the_most_heat": [{"branch": 3, "at": "q = (1/17, 0, 0)", "equivalent_wavevectors": 6, "frequency_cm-1": 33, "speed_km_per_s": 5.5, "lifetime_ps": 340, "percent_of_heat": 7.4}, {"branch": 5, "at": "q = (1/17, 0, 1)", "equivalent_wavevectors": 6, "frequency_cm-1": 50, "speed_km_per_s": 5.2, "lifetime_ps": 180, "percent_of_heat": 3.8}, {"branch": 5, "at": "q = (0, 1/17, 1)", "equivalent_wavevectors": 6, "frequency_cm-1": 49, "speed_km_per_s": 5.2, "lifetime_ps": 190, "percent_of_heat": 3.8}, {"branch": 2, "at": "q = (1/17, 0, 0)", "equivalent_wavevectors": 6, "frequency_cm-1": 17, "speed_km_per_s": 2.8, "lifetime_ps": 580, "percent_of_heat": 3.2}, {"branch": 1, "at": "q = (1/17, 0, 0)", "equivalent_wavevectors": 6, "frequency_cm-1": 16, "speed_km_per_s": 2.7, "lifetime_ps": 500, "percent_of_heat": 2.7}, {"branch": 5, "at": "q = (0, 0, 1)", "equivalent_wavevectors": 2, "frequency_cm-1": 43, "speed_km_per_s": 5.9, "lifetime_ps": 180, "percent_of_heat": 2.1}, {"branch": 1, "at": "q = (1/17, 0, 1)", "equivalent_wavevectors": 6, "frequency_cm-1": 24, "speed_km_per_s": 2.6, "lifetime_ps": 380, "percent_of_heat": 1.9}, {"branch": 2, "at": "q = (1/17, 1/17, 1)", "equivalent_wavevectors": 12, "frequency_cm-1": 38, "speed_km_per_s": 3.0, "lifetime_ps": 170, "percent_of_heat": 1.8}], "heat_capacity_weighted_anharmonic_linewidth_percent_of_frequency": 1.8, "cubic_forces_at_classical_thermal_displacements_percent_of_harmonic": 21, "four_phonon_percent_of_heat_carrying_phonons_scattering": 21, "tunnelling_percent_of_conductivity": 1}, "measured": ["Measured on ZnS (F-43m): thermal conductivity 27.2 W/(m K) (298 K, multispectral-grade CVD).", "Measured on ZnS (wurtzite, P63mc): thermal conductivity 27 W/(m K) (in the basal plane).", "Measured on ZnS (zincblende, F-43m): thermal conductivity 0.264 W/(cm K) (273 K).", "Measured on ZnS (phase not stated): thermal conductivity 27 W/(m K) (grade ZnS(m)).", "Measured on ZnS (cubic, F-43m): thermal conductivity 27 W/(m K) (single crystal, undoped).", "Measured on ZnS (phase not stated): thermal conductivity 0.27 W/(cm K) (300 K, pulse method)."], "structure": {"cell": {"a": 3.807, "c": 46.807}, "sites": [["Zn", "3a", 0, 0, 0], ["Zn", "3a", 0, 0, 0.1334], ["Zn", "3a", 0, 0, 0.2667], ["Zn", "3a", 0, 0, 0.4], ["Zn", "3a", 0, 0, 0.5335], ["S", "3a", 0, 0, 0.0499], ["S", "3a", 0, 0, 0.1834], ["S", "3a", 0, 0, 0.3166], ["S", "3a", 0, 0, 0.45], ["S", "3a", 0, 0, 0.5834]], "relaxed_in": "r²SCAN", "starting_structure": "a measured one from the Crystallography Open Database"}, "ground_state": {"method": "r²SCAN", "program": "dft", "energy_above_hull_meV_per_atom": 0, "magnetic_order": "none"}, "notes_on_the_results": {"notes": ["The conductivity would be 29% higher without four-phonon scattering, and 1% lower in the relaxation-time approximation.", "Our own correction for the longest sound waves, which phono3py's mesh samples poorly, gives 13% of the conductivity.", "A separate calculation of its harmonic spectrum, by frozen waves, found no imaginary mode at its own wavevectors."]}, "run_times": {"this_property": ["Drawing of randomly displaced supercells: 2 s on 4 vCPUs (AMD EPYC).", "r²SCAN single point, 86 runs: from 12 s (30 atoms, 9 k-points) to 35 s (50 atoms, 5 k-points) on 4 vCPUs, summing to 27 min.", "r²SCAN single point, 60 runs: from 5 s (50 atoms, 6 k-points) to 20 s (50 atoms, 24 k-points) on 16 vCPUs (AMD EPYC), summing to 8.0 min.", "r²SCAN DFPT permittivity and Born charges with their ground state (10 atoms, 100 k-points, 100-point k-mesh for the density and further k-points of its own for the field's response): 16 s on 16 vCPUs (AMD EPYC).", "phono3py and FourPhonon, phonon Boltzmann transport with three-phonon scattering and randomly sampled four-phonon processes, after a fit of force constants to given forces (10 atoms, 867 three-phonon q-points): 3.0 min on 16 vCPUs (AMD EPYC).", "Together these used 4.8 vCPU-hours."]}}